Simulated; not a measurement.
{"property": "binding energies and charge levels of a defect pair", "host": "β-Ga₂O₃", "formula": "Ga2O3", "space_group": "C2/m", "defect": "Ge on a site of Ga next to a vacancy of O", "symbol": "Ge_Ga–v_O", "method": "The defects' values and the gaps are calculated by DFT, and not measured. The main ones are the hybrid HSE06's, with PBE0's and r²SCAN's beside them where those were obtained. The program is the DFT code, a plane-wave PAW code, at 420 eV, with one mean-value k-point in each supercell. In every functional the cell is held at r²SCAN's lattice, and the host's sites and the distances between them are r²SCAN's. At each charge r²SCAN relaxed many starts in the small cell (sites, bonds made or broken, spins and random moves), and the best of those in the main cell. HSE06 then relaxed the best few at the charges that might be stable, with further starts where a carrier might settle on one atom. PBE0, whose gap is wider, relaxed HSE06's lowest states again. Charged cells have Kumagai and Oba's correction (Phys. Rev. B 89, 195205), by our own code, with the static permittivity. Band edges are the perfect crystal's in the same functional, a hybrid's from a coarse mesh plus r²SCAN's change to a fine one, and they aren't shifted to the measured gap. A state of the pair counts only if its parts' own sites are within 1.33 times the shortest distance between such sites, or a guest that has left its site is itself that near. A charge that had seemed stable with them further apart had a second search, for nearest pairs alone. Some of the pair's states weren't run in PBE0 or the large cell. A hybrid's band edges have the atoms where its own relaxed perfect supercell has them. As a check of the size, r²SCAN's lowest structures were relaxed again in the large cell. There is no spin–orbit coupling, dispersion term or vibrational energy. Each run's spin is collinear and fixed. Open shells with no net spin were tried only on dangling bonds in a covalent crystal, or where some moments had turned over by themselves. Holes on separate anions were mostly tried only with parallel spins, so their net spin is undecided.", "known_error": "Against 60 measured levels of pairs, most of them in Si and none a deep one in an oxide, this method's HSE06 missed by 0.09 eV on average and by at most 0.42, so close levels or spins may be in the wrong order, and 14 of the 60 came out metastable or at or beyond a band's edge. Against 18 measured binding energies HSE06 missed by 0.21 eV on average and by at most 0.74, nearly always binding too strongly. Other functionals' values weren't checked against measurements. Levels in wide-gap oxides and nitrides are probably less sure, since they move with the share of exact exchange. The large cell moved about 95% of r²SCAN's levels and bindings by 0.09 eV or less, though it tends to move a layered host's further. Searching 61 defects again, with three times the random moves, found a lower state in HSE06 for 5 of them, by 0.2 to 0.5 eV, and at 7 of 183 stable charges.", "definitions": "The two parts are nearest neighbours of their kinds of site, and an interstitial lies beside its partner or on an atom beside it. A binding energy is the separate parts' energy less the pair's, so it's positive where they attract. At a fixed charge the parts share it in the cheapest way that their counted states allow, which may leave a hole (h⁺) or an electron (e⁻) to the crystal. At a given Fermi level each has its own stable charge, and electrons come and go at that level. A neutral defect is the lowest of its neutral state and its charged ones with their carriers given to the crystal, at the band's edge or self-trapped. Each charge has the lowest sites, shape and spin that were found for it, so a level may join states on unlike sites. Levels are thermodynamic. Stable charges, structures and unlabelled values are HSE06's. A level at or just beyond an edge is of a localised state, and may lie inside the real gap, above all where HSE06's is too narrow. Another functional's values are for the same charges, from its own valence band, and may lie outside its own gap. They're left out where no such state was obtained in it, or its lowest isn't counted. A state isn't counted if a carrier has over 30% of its weight spread on the far half of the atoms, so shallow, hydrogen-like levels are missing, and such a donor or acceptor shows as charged across the gap. Nor is one in which the host breaks down at an extreme charge, by joining its anions with more holes than the parts bring or by further atoms leaving their sites, though most that have a milder charge's shape do count, as do most pairs with v_O at +2. Such states weren't searched in full. Where a note says that a state is so much lower as another defect, with its parts further apart or in a distorted cell, that is before any charge correction. A state's energy is its cell's less the perfect cell's, with its electrons exchanged at the valence band's top and no reservoir for its atoms. Its nearest atoms are in Å from its middle. An atom's moment is the spin in its share of the cell, which can be a neighbour's dangling bond's. A small v is a vacancy.", "notes_with_values_in_HSE06_unless_they_name_another_method": ["Some of these results are doubtful; see the notes after them."], "band_gap_eV": {"HSE06": 4.2, "PBE0": 4.91, "r2SCAN": 3.03}, "binding_energies": {"at_fixed_charge": [{"reaction": "Ge_Ga(+1) + v_O(+2) → Ge_Ga–v_O(+3)", "binding_eV": {"HSE06": -0.78, "r2SCAN": -0.8}}, {"reaction": "Ge_Ga(+1) + v_O(0) → Ge_Ga–v_O(+1)", "binding_eV": {"HSE06": 0.42, "PBE0": 0.42, "r2SCAN": 0.43, "r2SCAN_in_the_large_cell": 0.43}}, {"reaction": "Ge_Ga(+1) + v_O(0) + 2 e⁻ → Ge_Ga–v_O(-1)", "binding_eV": {"HSE06": 0.45}}], "by_fermi_level_in_HSE06": [{"fermi_level": "the host's own trapped hole's", "reaction": "Ge_Ga(+1) + v_O(+2) → Ge_Ga–v_O(+3)", "binding_eV": {"HSE06": -0.78}}, {"fermi_level": "mid-gap", "reaction": "Ge_Ga(+1) + v_O(+2) → Ge_Ga–v_O(+3)", "binding_eV": {"HSE06": -0.78}}, {"fermi_level": "the conduction band's bottom", "reaction": "Ge_Ga(+1) + v_O(0) + 2 e⁻ → Ge_Ga–v_O(-1)", "binding_eV": {"HSE06": 0.45}}], "between_neutral_defects_in_HSE06": {"binding_eV": {"HSE06": 0.42}, "with_their_carriers_in_the_crystal": ["Ge_Ga–v_O(+1)", "Ge_Ga(+1)"]}}, "stable_charges_in_HSE06": [3, 1, -1], "charge_transition_levels": [{"transition": "(+3/+1)", "above_valence_band_eV": {"HSE06": 2.16, "r2SCAN": 1.18}, "below_conduction_band_in_HSE06_eV": 2.03}, {"transition": "(+1/-1)", "above_valence_band_eV": {"HSE06": 4.18, "PBE0": 4.56, "r2SCAN": 3.29, "r2SCAN_in_the_large_cell": 3.28}, "below_conduction_band_in_HSE06_eV": 0.02}], "levels_of_metastable_charges_between": [{"transition": "(+3/+2)", "above_valence_band_eV": {"HSE06": 2.8, "r2SCAN": 1.69}, "below_conduction_band_in_HSE06_eV": 1.4}, {"transition": "(+2/+1)", "above_valence_band_eV": {"HSE06": 1.53, "r2SCAN": 0.67}, "below_conduction_band_in_HSE06_eV": 2.67}, {"transition": "(0/-1)", "above_valence_band_eV": {"HSE06": 3.72}, "below_conduction_band_in_HSE06_eV": 0.48}], "parts_alone": {"Ge_Ga": {"stable_charges_in_HSE06": [1], "charge_transition_levels": []}, "v_O": {"stable_charges_in_HSE06": [2, 0], "charge_transition_levels": [{"transition": "(+2/0)", "above_valence_band_eV": {"HSE06": 2.76, "PBE0": 3.14, "r2SCAN": 1.8, "r2SCAN_in_the_large_cell": 1.79}, "below_conduction_band_in_HSE06_eV": 1.44}], "levels_of_metastable_charges_between": [{"transition": "(+2/+1)", "above_valence_band_eV": {"HSE06": 3.31, "PBE0": 3.69, "r2SCAN": 2.27, "r2SCAN_in_the_large_cell": 2.26}, "below_conduction_band_in_HSE06_eV": 0.89}, {"transition": "(+1/0)", "above_valence_band_eV": {"HSE06": 2.21, "PBE0": 2.59, "r2SCAN": 1.32, "r2SCAN_in_the_large_cell": 1.31}, "below_conduction_band_in_HSE06_eV": 1.99}]}}, "states": [{"method": "HSE06", "charge": 3, "stable_for_fermi_levels_eV": [0.0, 2.16], "net_spin_μB": 0, "structure": "One Ge lies between the sites, with 4 O at 1.73 to 1.87 Å. A 4-fold site of Ga is empty, 1.11 Å from the Ge. A 4-fold site of O is empty, 2.96 Å from the Ge. The two empty sites are 1.87 Å apart.", "energy_eV": {"HSE06": 49.566}, "of_which_Kumagai_Oba_correction_eV": 1.144, "nearest_atoms": ["Ge 1.08 0.00 -0.82", "O -0.17 -0.01 -2.01", "O 1.07 -1.48 0.11", "O 1.07 1.47 0.12", "O 2.95 0.00 -0.86", "Ga -3.31 0.00 0.32", "Ga -1.40 -1.67 2.62", "Ga -1.41 1.67 2.62", "O -1.63 0.00 3.54", "O -3.18 -1.42 1.77", "O -3.20 1.43 1.78", "O 1.92 1.49 -2.81", "O 1.92 -1.50 -2.81"], "next_state_found": {"method": "HSE06", "higher_by_eV": {"HSE06": 0.26}, "net_spin_μB": 0, "structure": "One Ga lies between the sites, with 4 O at 1.79 to 2.03 Å. One Ge lies on a 6-fold site of Ga, with 5 O at 1.77 to 1.92 Å. A 4-fold site of Ga is empty, 1.04 Å from the Ga and 3.67 Å from the Ge. A 4-fold site of O is empty, 2.89 Å from the Ga and 2.32 Å from the Ge. The two empty sites are 1.87 Å apart. Those two atoms are 4.53 Å apart."}}, {"method": "HSE06", "charge": 2, "stable_for_fermi_levels_eV": null, "net_spin_μB": 1, "structure": "One Ge lies on a 4-fold site of Ga, with 3 O at 1.77 to 1.78 Å. A 3-fold site of O is empty, 1.86 Å from the Ge. Its largest moments, in μB, are 0.52 on Ge, 0.11 on O and 0.11 on O.", "energy_eV": {"HSE06": 52.363}, "of_which_Kumagai_Oba_correction_eV": 0.506}, {"method": "HSE06", "charge": 1, "stable_for_fermi_levels_eV": [2.16, 4.18], "net_spin_μB": 0, "structure": "One Ge lies on a 4-fold site of Ga, with 3 O at 1.81 to 1.84 Å and 1 Ga at 2.60 Å. A 3-fold site of O is empty, 1.60 Å from the Ge.", "energy_eV": {"HSE06": 53.891}, "of_which_Kumagai_Oba_correction_eV": 0.111, "nearest_atoms": ["Ge -0.48 0.63 -0.14", "Ga -0.54 -1.97 -0.15", "O -0.98 0.88 -1.86", "O 0.40 2.21 0.13", "O -1.83 0.89 1.08", "Ga 2.62 -0.63 0.52", "O -0.08 -0.63 2.75"], "next_state_found": {"method": "HSE06", "higher_by_eV": {"HSE06": 0.03}, "net_spin_μB": 0, "structure": "One Ge lies on a 4-fold site of Ga, with 3 O at 1.86 to 1.91 Å. A 3-fold site of O is empty, 1.57 Å from the Ge."}}, {"method": "HSE06", "charge": 0, "stable_for_fermi_levels_eV": null, "net_spin_μB": 1, "structure": "One Ge lies on a 6-fold site of Ga, with 5 O at 1.90 to 2.18 Å. A 3-fold site of O is empty, 1.99 Å from the Ge. Of the host's other atoms, these have drawn together: Ga–Ga from 3.04 to 2.51 Å. Its largest moments, in μB, are 0.39 on Ge.", "energy_eV": {"HSE06": 58.529}, "of_which_Kumagai_Oba_correction_eV": 0}, {"method": "HSE06", "charge": -1, "stable_for_fermi_levels_eV": [4.18, 4.2], "net_spin_μB": 0, "structure": "One Ge lies on a 6-fold site of Ga, with 5 O at 1.99 to 2.38 Å. A 3-fold site of O is empty, 1.92 Å from the Ge. Of the host's other atoms, these have drawn together: Ga–Ga from 3.04 to 2.44 Å.", "energy_eV": {"HSE06": 62.251}, "of_which_Kumagai_Oba_correction_eV": 0.161, "nearest_atoms": ["Ge 0.96 0.00 0.11", "Ga -1.95 1.22 -0.41", "Ga -1.96 -1.22 -0.40", "O 2.80 0.00 0.88", "O 1.49 1.61 -1.00", "O 1.49 -1.61 -1.00", "O 0.84 1.72 1.74", "O 0.84 -1.73 1.74", "O -1.49 -0.01 2.53"], "next_state_found": {"method": "HSE06", "higher_by_eV": {"HSE06": 0.63}, "net_spin_μB": 0, "structure": "One Ge lies on a 4-fold site of Ga, with 3 O at 1.86 to 1.91 Å and 1 Ga at 2.60 Å. A 3-fold site of O is empty, 1.76 Å from the Ge. Of the host's other atoms, these have drawn together: Ga–Ga from 3.33 to 2.60 Å."}}], "search": {"charges_tried": [-3, -2, -1, 0, 1, 2, 3], "r2SCAN_relaxations_in_the_small_cell": 476, "r2SCAN_relaxations_in_the_main_cell": 48, "HSE06_relaxations": 16}, "host_crystal": {"lattice": "relaxed in r²SCAN", "primitive_cell_Å": ["0.0000 3.0389 0.0000", "-1.3883 0.0000 5.6397", "6.1273 -1.5195 0.0024"], "atoms_Å": ["Ga 0.7000 0.0000 1.6630", "Ga 4.0390 1.5195 3.9792", "Ga 3.9246 0.0000 1.0480", "Ga 0.8144 1.5195 4.5941", "O 1.1667 0.0000 3.4363", "O 3.5723 1.5195 2.2059", "O 2.0360 0.0000 0.3591", "O 2.7030 1.5195 5.2830", "O 5.0319 0.0000 4.2674", "O -0.2929 1.5195 1.3748"], "static_permittivity_in_r2SCAN_xx_yy_zz": [10.2, 10.4, 12.2], "supercells": {"small": {"atoms": 80, "nearest_image_Å": 9.5}, "main": {"atoms": 170, "nearest_image_Å": 12.6, "matrix": [[-2, -2, -1], [-4, 1, 0], [1, -1, -2]], "k_point": [0.23, -0.188, -0.083]}, "large": {"atoms": 340, "nearest_image_Å": 16.3}}}, "notes_on_the_results": {"notes_with_values_in_HSE06_unless_they_name_another_method": ["Ge_Ga–v_O(+3) was, in r²SCAN, 0.25 eV lower with its parts further apart, which isn't counted.", "Ge_Ga–v_O(+3) was, in HSE06, 0.23 eV lower with its parts further apart, which isn't counted.", "In HSE06 the host traps a hole by itself, 0.24 eV from the band's edge, so a further one that a defect holds no more than 0.05 eV deeper isn't counted."]}, "run_times": ["search of many r²SCAN relaxations, four at a time, in the small cell, 13 runs (79 to 80 atoms): 874 to 2,477 s each on 16 vCPUs (AMD EPYC, Intel Xeon).", "r²SCAN relaxation, in the main cell, 49 runs: 49 to 371 s each on 8 vCPUs (AMD EPYC, Intel Xeon).", "HSE06 band edges, in the primitive cell (10 atoms): 16 s on 32 vCPUs (AMD EPYC).", "r²SCAN band edges, in the primitive cell, 2 runs (10 atoms): 4 to 44 s each on 32 vCPUs (AMD EPYC).", "HSE06 relaxation, in the main cell, 15 runs: 6 to 16 s each on one H100.", "r²SCAN relaxation, in the large cell: 58 s on 32 vCPUs (AMD EPYC).", "r²SCAN relaxation, in the large cell, 3 runs: 6 to 7 s each on one H100.", "PBE0 relaxation, in the main cell, 4 runs: 6 to 7 s each on one H100.", "PBE0 band edges, in the primitive cell (10 atoms): 13 s on 32 vCPUs (AMD EPYC).", "HSE06 relaxation, in the main cell, 2 runs: 421 to 425 s each on 16 vCPUs (Intel Xeon).", "HSE06 band edges, in the primitive cell (10 atoms): 73 s on 16 vCPUs (Intel Xeon).", "PBE0 band edges, in the primitive cell (10 atoms): 32 s on 16 vCPUs (Intel Xeon)."]}